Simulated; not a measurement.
{"formula": "PbTe", "space_group": "Fm-3m", "property": "an insulator's optical gap, which is its quasiparticle gap less the exciton's binding", "method": {"name": "G₀W₀ with the Wannier–Mott model, starting from the crystal as relaxed in r²SCAN+rVV10", "program": "dft", "as_run": ["Optical gap by G₀W₀, with the Wannier–Mott model in place of the Bethe–Salpeter equation, in the DFT code, from r²SCAN's states on its structure from r²SCAN+rVV10. Spin–orbit coupling, phonons and the ions' screening are left out."], "by_quantity": ["optical gap: G₀W₀ and the Wannier–Mott model, for the lowest exciton, which may be dark or indirect; with the binding by the Wannier–Mott model"], "in_general": "The lowest singlet exciton's binding energy is taken off G₀W₀'s gap from r²SCAN, which copper can make 1 eV too low. Spin–orbit coupling, phonons and the ions' screening are left out. The result missed 45 measured optical gaps above 3 eV by 0.4 eV on average, against HSE06's 0.8. It was 0.3 eV too high in d⁰ and f⁰ oxides under 5 eV, probably partly because our basis is incomplete, and averaged 0.3 too low above 5 eV. The DFT code calculates the quasiparticle levels and solves the equation. Our own scripts extrapolate both in k-points and basis, subtract the binding from the gap, and use the Wannier–Mott formula for an exciton that is too wide.", "caveats": ["No parameter was fitted to measurement, but r²SCAN is G₀W₀'s usual start here because it came nearest to measured gaps in tests, which may have included this crystal."]}, "notes": ["Optical gap by G₀W₀, with the Wannier–Mott model in place of the Bethe–Salpeter equation, in the DFT code, from r²SCAN's states on its structure from r²SCAN+rVV10. Spin–orbit coupling, phonons and the ions' screening are left out."], "values": {"optical_gap_by_G₀W₀_and_the_Wannier–Mott_model_in_eV": "1.24 (with the binding by the Wannier–Mott model)", "energy_of_the_lowest_direct_exciton_by_G₀W₀_and_the_Wannier–Mott_model_in_eV": 1.24, "excess_of_the_least_direct_gap_over_the_band_gap_by_G₀W₀_before_the_exciton_in_eV": 0, "binding_energy_of_the_exciton_that_the_optical_gap_counts_in_eV": "0.0 (by the Wannier–Mott model)", "band_gap_by_G₀W₀_before_the_exciton_in_eV": 1.24, "is_found_to_have_a_dark_or_weak_lowest_exciton_with_no_bright_line_within_0.4_eV_(counted_as_no_if_its_brightness_isn't_calculated)": false}, "structure": {"cell": {"a": 6.492}, "sites": [["Pb", "4a", 0, 0, 0], ["Te", "4b", 0.5, 0.5, 0.5]], "relaxed_in": "r²SCAN+rVV10", "starting_structure": "a measured one from the Crystallography Open Database"}, "notes_on_the_results": {"notes": ["Band gap by G₀W₀: 1.24 eV, direct, at L.", "The bands' curvature at r²SCAN's least direct gap suggests an exciton with a radius of 192 Å, too wide for the equation's k-meshes, so the equation wasn't tried. The Wannier–Mott model stands in, with r²SCAN's masses and an electronic permittivity of 23.46 by perturbation theory. It gives a binding energy of 0.00 eV. The exciton's brightness isn't calculated.", "Optical gap: 1.24 eV, with a numerical error of about 0.06 eV.", "Spin–orbit coupling narrows r²SCAN's gap by 0.95 eV, which isn't included."], "on_the_method": {"caveats": ["The bands' curvature at r²SCAN's least direct gap suggests an exciton with a radius of 192 Å, too wide for the equation's k-meshes, so the equation wasn't tried. The Wannier–Mott model stands in, with r²SCAN's masses and an electronic permittivity of 23.46 by perturbation theory. It gives a binding energy of 0.00 eV."], "uncertainty_of_the_calculation": {"optical gap": "0.06 eV"}}}, "run_times": {"this_calculation": ["G₀W₀@r²SCAN quasiparticle energies with their ground state, 5 runs (2 atoms): from 3 s (2×2×2 k-mesh, 170 bands, 100 eV screening cutoff) to 2.3 min (2×2×2 k-mesh, 1,261 bands, 400 eV screening cutoff) on 4 vCPUs (Intel Xeon), summing to 3.9 min.", "G₀W₀@r²SCAN quasiparticle energies with their ground state (2 atoms, 2×2×2 k-mesh, 2,301 bands, 600 eV screening cutoff): 10 min on 16 vCPUs (Intel Xeon).", "r²SCAN+rVV10 single point with band energies (2 atoms, 5×5×5 k-mesh, bands at 17 k-points): 2 s on 4 vCPUs (Intel Xeon).", "r²SCAN single point, 2 runs (2 atoms): 1 s (5×5×5 k-mesh) and 2 s (8×8×8 k-mesh) on 4 vCPUs (Intel Xeon).", "r²SCAN single point with band energies, 5 runs (2 atoms): from 1 s (5×5×5 k-mesh, bands at 13 k-points) to 9 s (8×8×8 k-mesh, bands at 53 k-points) on 4 vCPUs (Intel Xeon), summing to 25 s.", "r²SCAN DFPT permittivity and Born charges with their ground state (2 atoms, 9×9×9 k-mesh, 12×12×12 non-uniform k-mesh for the field's response in a reduced basis): 2.4 min on 4 vCPUs (Intel Xeon).", "r²SCAN+SOC single point with band energies, 2 runs (2 atoms, 5×5×5 k-mesh): 21 s (bands at 7 k-points) and 38 s (with a search for the band edges over many further k-points) on 4 vCPUs (Intel Xeon).", "Together these used 3.3 vCPU-hours."]}}